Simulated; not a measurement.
{"formula": "Ba2AsF7", "space_group": "C2/c", "property": "electric field gradients and quadrupole couplings", "method": {"name": "r²SCAN", "program": "dft", "known_error": "In our tests on 74 crystals, 83 quadrupole couplings of various elements lay typically 10% from the measured ones, and within 25% four times in five, though small ones can be far off."}, "notes": ["The gradients are for atoms at rest. Vzz is the tensor's principal value of largest size. A coupling is the size of eQVzz/h, for the isotope's tabulated quadrupole moment Q (Stone, IAEA, INDC(NDS)-0833, 2021). A site's number counts its element's sites in the structure's order.", "The remaining notes are on the crystal's structure and ground state.", "The gap of a halide in r²SCAN is typically 25 to 35% too narrow, by our tests."], "caution": "Some of these results are doubtful; see the notes after them.", "structure": {"cell": {"a": 13.875, "b": 7.133, "c": 8.829, "beta": 129.64}, "sites": [["Ba", "8f", 0.1944, 0.0449, 0.1006], ["As", "4e", 0, 0.3895, 0.25], ["F", "4e", 0, 0.1363, 0.25], ["F", "8f", 0.0886, 0.344, 0.1452], ["F", "8f", 0.1661, 0.3507, 0.5078], ["F", "8f", 0.1542, 0.1754, 0.7921]], "relaxed_in": "r²SCAN", "starting_structure": "a calculated one from the Alexandria database"}, "values": {"sites": {"Ba": {"Vzz_1e21_V_per_m2": 13.5, "asymmetry": 0.84, "isotope": "137Ba", "quadrupole_coupling_size_MHz": 77.0, "highest_NQR_line_MHz": 42.8}, "As": {"Vzz_1e21_V_per_m2": -17.1, "asymmetry": 0.15, "Vzz_axis": "along b (towards a neighbouring F)", "isotope": "75As", "quadrupole_coupling_size_MHz": 128, "highest_NQR_line_MHz": 64.4}, "F1": {"Vzz_1e21_V_per_m2": 16.1, "asymmetry": 0.16}, "F2": {"Vzz_1e21_V_per_m2": 10.3, "asymmetry": 0.22}, "F3": {"Vzz_1e21_V_per_m2": 10.0, "asymmetry": 0.22}, "F4": {"Vzz_1e21_V_per_m2": -0.97, "asymmetry": 0.27}}}, "ground_state": {"method": "r²SCAN", "program": "dft", "energy_above_hull_meV_per_atom": 50, "magnetic_order": "none"}, "notes_on_the_results": {"notes": ["By Löwdin's projections, As's p orbital along the axis of Vzz holds 0.70 electrons, and the two across it 0.51 each on average. These counts move charge from anions to cations, so they compare only between sites with like neighbours, and to about 0.03 electron. In our tests an imbalance of under 0.2 electron followed the gradient poorly.", "Where the asymmetry is near 1, Vzz's sign and axis say little."]}, "run_times": {"this_property": ["r²SCAN single point with electric field gradients (20 atoms, 135 k-points): 9 s on 16 vCPUs (AMD EPYC).", "r²SCAN single point (20 atoms, 135 k-points): 12 s on 16 vCPUs (AMD EPYC).", "Together these used 5.6 vCPU-minutes."]}}